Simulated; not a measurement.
{"formula": "Sr2MnAlSe5", "space_group": "Cmc2_1", "property": "band gap", "method": {"name": "HSE06, without phonons or spin–orbit coupling", "program": "dft", "known_error": "In our tests HSE06 and r²SCAN disagreed on which magnets are half-metals, as on Co₂MnSi and Co₂FeSi, and we have no test of one spin's gap against measurement."}, "notes": ["HSE06 exaggerates a metal's splitting of the spins, and can make a half-metal of one that really has no such gap, or no moments.", "The calculation keeps the crystal's symmetry, so it could miss a gap that needs orbitals or charges to order, or atoms to pair.", "The remaining notes are on the crystal's structure and ground state.", "Without a U, r²SCAN+rVV10 can turn an insulating sulfide or selenide with moments into a metal, as r²SCAN did GaV₄S₈ in our tests, though most such metals had no gap in HSE06 either.", "r²SCAN+rVV10 can give a metal moments that are too large, or that the real one lacks, and can choose the wrong order."], "values": {"band_gap_eV": 0.0, "gap_of_one_spin_eV": 2.66}, "structure": {"cell": {"a": 3.993, "b": 17.791, "c": 12.639}, "sites": [["Sr", "4a", 0, 0.1164, 0], ["Sr", "4a", 0, 0.131, 0.3652], ["Mn", "4a", 0, 0.2106, 0.6536], ["Al", "4a", 0, 0.4349, 0.2463], ["Se", "4a", 0, 0.0543, 0.6377], ["Se", "4a", 0, 0.2872, 0.0204], ["Se", "4a", 0, 0.306, 0.3006], ["Se", "4a", 0, 0.3518, 0.6779], ["Se", "4a", 0, 0.5009, 0.405]], "relaxed_in": "r²SCAN+rVV10", "starting_structure": "a calculated one from the Alexandria database"}, "ground_state": {"method": "r²SCAN+rVV10", "program": "dft", "energy_above_hull_meV_per_atom": 59, "band_gap_eV": 0.0, "magnetic_order": "ferromagnetic"}, "notes_on_the_results": {"notes": ["It is a half-metal in HSE06: the minority spin has a gap of 2.66 eV, with the Fermi level about 0.5 eV above the gap's lower edge.", "In r²SCAN+rVV10 it is a half-metal too."]}, "run_times": {"this_property": ["HSE06 single point with band energies, 2 runs (18 atoms, 60 k-points, bands at 10 k-points, spin-polarised): 2.6 to 2.8 min each on 32 vCPUs (AMD EPYC).", "PBEsol+U single point, 2 runs (18 atoms, 10 k-points, spin-polarised): 17 to 23 s each on 4 vCPUs (AMD EPYC).", "PBEsol+U search for the lowest filling of the orbitals (18 atoms, 10 k-points, spin-polarised, light settings): 36 s on 4 vCPUs (AMD EPYC).", "Together these used 3.0 vCPU-hours."]}}